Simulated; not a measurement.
{"formula": "TiSn4O10", "space_group": "P-1", "property": "Seebeck coefficient against doping and temperature", "of": {"carriers": "holes"}, "method": {"name": "Boltzmann equation at a constant relaxation time, on HSE06's bands with spin–orbit coupling, as our own script fitted them to its levels and r²SCAN's", "program": "The DFT code and BoltzTraP2 26.3.1", "known_error": "In our only tests with gaps over 1 eV in r²SCAN, on three oxides and TiCoSb, whose gaps reach 2.2 eV, it fell short of all 14 measured coefficients, typically by a third."}, "notes": ["BoltzTraP2 interpolated the bands from 439 k-points that symmetry leaves distinct, and misses further points near the edges by about 2 meV.", "Each mass is that of one parabolic band with as many holes and the same conductivity or Seebeck coefficient.", "The values without an axis are for grains of all orientations side by side. In so low a symmetry the axes are the conductivity's principal ones, which are found anew at each doping and temperature.", "While one sign of carrier conducts, the coefficient depends on how the relaxation time changes with energy, and not on its length. The second set of values has scattering in proportion to the density of states, which in doped crystals missed measurements by more, nearly always falling short, and sometimes had the wrong sign.", "The highest power factor is sought among the dopings of 10¹⁷ to 10²¹ per cm³ that give the coefficient the carriers' own sign, and leave the Fermi level within 0.5 eV of the gap.", "Doping only moves the Fermi level in the static crystal's bands, which is crude at 10²¹ per cm³. Phonon drag and polarons are left out, and whether the crystal can be so doped or so heated isn't calculated.", "The remaining notes are on the crystal's structure and ground state.", "The gap in r²SCAN is typically 20 to 30% too narrow, by our tests."], "values": {"net_doping_per_cm3": [1e+18, 1e+19, 1e+20, 1e+21], "seebeck_coefficient_microvolt_per_K": {"300 K": [546, 350, 165, 54], "600 K": [640, 442, 249, 94], "900 K": [696, 498, 302, 127]}, "seebeck_coefficient_with_scattering_by_density_of_states_microvolt_per_K": {"300 K": [490, 295, 119, 19], "600 K": [582, 384, 194, 41], "900 K": [634, 436, 241, 66]}, "seebeck_coefficient_by_axis_microvolt_per_K": {"best conducting": {"300 K": [552, 355, 172, 53], "600 K": [644, 446, 252, 96], "900 K": [699, 501, 305, 131]}, "second": {"300 K": [551, 354, 172, 47], "600 K": [648, 450, 257, 92], "900 K": [700, 502, 306, 125]}, "third": {"300 K": [532, 334, 143, 70], "600 K": [619, 421, 230, 96], "900 K": [681, 483, 289, 122]}}, "conductivity_over_relaxation_time_1e18_per_ohm_m_s": {"300 K": [0.016, 0.16, 1.5, 11], "600 K": [0.014, 0.14, 1.3, 11], "900 K": [0.012, 0.12, 1.1, 9.3]}, "conductivity_over_relaxation_time_by_axis_1e18_per_ohm_m_s": {"best conducting": {"300 K": [0.019, 0.19, 1.8, 14], "600 K": [0.016, 0.16, 1.6, 13], "900 K": [0.014, 0.14, 1.4, 11]}, "second": {"300 K": [0.018, 0.17, 1.7, 14], "600 K": [0.016, 0.16, 1.5, 13], "900 K": [0.014, 0.14, 1.3, 11]}, "third": {"300 K": [0.013, 0.12, 1.1, 6.2], "600 K": [0.009, 0.089, 0.83, 5.9], "900 K": [0.007, 0.07, 0.67, 5.1]}}, "fermi_level_below_the_valence_band_top_eV": {"300 K": [-0.1, -0.04, 0.03, 0.2], "600 K": [-0.26, -0.14, -0.01, 0.18], "900 K": [-0.45, -0.27, -0.08, 0.15]}, "conductivity_mass_in_electron_masses": {"300 K": [1.7, 1.7, 1.8, 2.5], "600 K": [2.1, 2.1, 2.1, 2.6], "900 K": [2.4, 2.4, 2.5, 3.0]}, "seebeck_mass_in_electron_masses": {"300 K": [1.5, 1.5, 1.5, 1.8], "600 K": [1.6, 1.6, 1.6, 1.7], "900 K": [1.6, 1.6, 1.6, 1.6]}, "highest_power_factor_over_relaxation_time_1e10_W_per_m_K2_s": {"300 K": 4.2, "600 K": 10, "900 K": 16}, "doping_at_that_power_factor_per_cm3": {"300 K": 1e+20, "600 K": 4e+20, "900 K": 6e+20}, "seebeck_coefficient_at_that_power_factor_microvolt_per_K": {"300 K": 151, "600 K": 143, "900 K": 164}, "gap_of_these_bands_eV": 3.71}, "structure": {"cell": {"a": 4.732, "b": 5.679, "c": 13.373, "alpha": 78.88, "beta": 89.95, "gamma": 89.94}, "sites": [["Ti", "2i", 0, 0.3982, 0.8014], ["Sn", "1a", 0, 0, 0], ["Sn", "1e", 0.5, 0.5, 0], ["Sn", "2i", 0, 0.7963, 0.6016], ["Sn", "2i", 0.4977, 0.3003, 0.6025], ["Sn", "2i", 0.4998, 0.1015, 0.1995], ["O", "2i", 0.1895, 0.3236, 0.9343], ["O", "2i", 0.1914, 0.5253, 0.3325], ["O", "2i", 0.1911, 0.7026, 0.7435], ["O", "2i", 0.1907, 0.9063, 0.142], ["O", "2i", 0.1909, 0.1184, 0.5399], ["O", "2i", 0.2937, 0.2161, 0.7413], ["O", "2i", 0.2939, 0.4177, 0.1385], ["O", "2i", 0.3067, 0.6175, 0.5387], ["O", "2i", 0.3121, 0.0229, 0.3395], ["O", "2i", 0.3115, 0.8219, 0.9409]], "relaxed_in": "r²SCAN", "starting_structure": "a calculated one from the Materials Project"}, "ground_state": {"method": "r²SCAN", "program": "dft", "energy_above_hull_meV_per_atom": 21, "magnetic_order": "none"}, "notes_on_the_results": {"notes": ["The bands are r²SCAN's, corrected by a fit to HSE06's own levels at 61 k-points. Near the edges the fit misses a point that is left out of it by about 19 meV, on average.", "The bands have a gap of 3.71 eV, against a gap of 2.61 eV in r²SCAN with spin–orbit coupling.", "Within 0.3 eV of their top, the valence bands have maxima at Γ (one valley) and at the zone-boundary point k = (0, 0, 0.5) (one valley, 0.15 eV lower). Here k is in the reciprocal axes of the conventional cell. Near the conduction band's bottom the fit misses one of HSE06's own levels by 122 meV. Valleys with a barrier of under 15 meV between them count as one."]}, "run_times": {"this_property": ["r²SCAN+SOC single point with band energies, 13 runs (30 atoms, 32 k-points): from 28 s (bands at 7 k-points) to 73 s (bands at 58 k-points) on 16 vCPUs (AMD EPYC), summing to 13 min.", "Gaussian-process model of a hybrid's correction to the bands, 5 runs: 2 to 5 s each on 4 vCPUs (AMD EPYC), summing to 17 s.", "HSE06+SOC single point with band energies, 9 runs (30 atoms, 12 k-points, bands at 6 k-points, light settings): 87 s to 2.0 min each on 32 vCPUs (AMD EPYC), summing to 15 min.", "BoltzTraP2, band interpolation and Boltzmann transport (30 atoms, 22 bands, 439 irreducible k-points): 43 s on 4 vCPUs (AMD EPYC).", "BoltzTraP2, band interpolation and search for valleys (30 atoms, 22 bands, 439 irreducible k-points): 22 s on 4 vCPUs (AMD EPYC).", "Together these used 11 vCPU-hours."]}}